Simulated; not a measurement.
{"formula": "C30H34", "space_group": "P-1", "property": "orbital make-up of the electronic states", "method": {"name": "r²SCAN+rVV10, with Löwdin's projections of the states", "program": "our DFT code", "known_error": "In our tests on 61 crystals, our DFT code and VASP agreed within 0.05 eV on a centre and 1 point on a share nine times in ten, but another choice of orbitals often changes a share by 10 to 60% of itself, and typically moves a centre by 0.1 eV, or by 0.3 for an early metal's d and 0.7 for a metal's p."}, "notes": ["Our DFT code projects the states on free atoms' orbitals, made orthogonal by Löwdin's method, and our own script averages over energy, so counts and shares are approximate.", "A shell's centre is the mean energy of the middle 80% of its filled states, over all its element's atoms, and its marks are the means around their 10% and 90% points. Its count includes its share of the bonds, so a formally empty shell has one too.", "Energies are from the valence-band top, and states are counted down to −12 eV, or −17 for C 2p. A shell may have gaps between its marks, so its centre is a mean and needn't be a level. Weight in a distant band can pull a mark far out, and the centre too.", "The shares of the highest filled and the lowest empty state are means over any states that are degenerate with them. Those within 0.3 eV can differ, since a flatter band nearby can outweigh that state.", "The rest of the states lies in shells that aren't named, such as most elements' outer s, or in no orbital, as between the atoms."], "caution": "The crystal's structure or ground state is in some doubt; see the notes after the results.", "structure": {"cell": {"a": 7.402, "b": 9.107, "c": 9.128, "alpha": 108.46, "beta": 107.4, "gamma": 94.6}, "sites": [["C", "2i", 0.0005, 0.471, 0.1439], ["C", "2i", -0.0017, 0.4376, 0.2849], ["C", "2i", 0.0649, 0.7121, 0.7263], ["C", "2i", 0.0642, 0.6563, 0.012], ["C", "2i", 0.0645, 0.6262, 0.155], ["C", "2i", 0.1275, 0.8378, 0.8796], ["C", "2i", 0.127, 0.8105, 0.0185], ["C", "2i", 0.129, 0.7519, 0.3084], ["C", "2i", 0.1857, 0.8625, 0.438], ["C", "2i", 0.2555, 0.0017, 0.5866], ["C", "2i", 0.3214, 0.149, 0.5547], ["C", "2i", 0.3941, 0.2945, 0.7109], ["C", "2i", 0.4309, 0.2612, 0.1993], ["C", "2i", 0.4534, 0.443, 0.6804], ["C", "2i", 0.4816, 0.4094, 0.1651], ["H", "2i", 0.0484, 0.5344, 0.4022], ["H", "2i", 0.0673, 0.7349, 0.6172], ["H", "2i", 0.1411, 0.023, 0.6402], ["H", "2i", 0.1751, 0.9564, 0.8871], ["H", "2i", 0.1748, 0.9067, 0.1364], ["H", "2i", 0.2007, 0.1679, 0.4629], ["H", "2i", 0.281, 0.3114, 0.7662], ["H", "2i", 0.3036, 0.2633, 0.2367], ["H", "2i", 0.3312, 0.4594, 0.5872], ["H", "2i", 0.3751, 0.9819, 0.6794], ["H", "2i", 0.3574, 0.4235, 0.0722], ["H", "2i", 0.4027, 0.1545, 0.0916], ["H", "2i", 0.4349, 0.1284, 0.5009], ["H", "2i", 0.4032, 0.6028, 0.8879], ["H", "2i", 0.4313, 0.5722, 0.3725], ["H", "2i", 0.4498, 0.7477, 0.7006], ["H", "2i", 0.5168, 0.2752, 0.8011]], "relaxed_in": "r²SCAN+rVV10", "starting_structure": "a measured one from the Crystallography Open Database"}, "values": {"filled_shells": {"C 2p": {"electrons_per_atom": 3.1, "centre_eV": -5.49, "lower_mark_eV": -11.6, "upper_mark_eV": -2.0}, "H 1s": {"electrons_per_atom": 0.7, "centre_eV": -5.47, "lower_mark_eV": -10.2, "upper_mark_eV": -2.8}}, "shares_within_0.3_eV_of_the_valence_band_top_percent": {"C 2p": 96, "H 1s": 3, "the rest": 1}, "shares_within_0.3_eV_of_the_conduction_band_bottom_percent": {"C 2p": 95, "H 1s": 2, "the rest": 2}, "shares_of_the_highest_filled_state_percent": {"C 2p": 97, "H 1s": 2, "the rest": 1}, "shares_of_the_lowest_empty_state_percent": {"C 2p": 95, "H 1s": 3, "the rest": 3}}, "ground_state": {"method": "r²SCAN+rVV10", "program": "our DFT code", "energy_above_hull_meV_per_atom": 145, "magnetic_order": "none"}, "notes_on_the_results": {"notes": ["The remaining notes are on the crystal's structure and ground state.", "Its volume ends 8% smaller than in the measured structure from which it began. The calculation leaves out thermal and zero-point expansion.", "In our tests on crystals of molecules, so narrow a gap in r²SCAN+rVV10 was typically 25 to 40% narrower than HSE06's, which may itself be too narrow."]}, "run_times": {"this_property": ["Our DFT code, r²SCAN+rVV10 single point with density of states (64 atoms, 36 k-points, 392-point k-mesh for the density of states): 2.5 min on 16 vCPUs (Intel Xeon)."]}}